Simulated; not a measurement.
{"material": "amorphous SiO₂/largely crystalline HfO₂ with an oxide layer of 75% In and 25% La", "family": "dipole layers between amorphous silica and largely crystalline hafnia", "design": {"dopant": "La", "codopant": "In", "share": 75}, "added_cations_1e14_per_cm2": {"In": 5.44, "La": 1.81}, "method": "Learned potentials made this structure. NEP89 quenched the two films, and PET-MAD relaxed them, and then, with every mass set to 25 u, melted the middle of the stack at 5000 K, held it at 3200 K for 4.5 ps, cooled it to 1400 K in 9 ps and then to 100 K, and relaxed it. r²SCAN at 500 eV (PAW, Γ point, dipole correction) then relaxed it for up to 12 steps, towards 0.12 eV/Å. Atoms tagged 0 stayed where the potentials put them, and those tagged 2 moved as one body. The undoped stacks' and crystalline oxides' values were calculated beforehand in the DFT code, with the same PAW files. A threshold shift is the vacuum step of a blank, which is the same stack with a layer of HfO₂, less this stack's.", "check_against_measurements": "This method missed its check: for six elements, differences between mean shifts were 0.32 V off, where 0.25 was allowed and predicting no change gives 0.44. That supports a large change's direction, and not its size. The other quantities are unchecked. No measured shift was compared for In.", "limits": "There is no silicon channel, gate metal or fixed charge, and the layer was put at the interface by hand. The potentials have no explicit long-range electrostatics. PET-MAD's energies favour large dipoles more than r²SCAN's do, so it probably exaggerates differences between layers. The slab's free faces can set its gap. The melt's height is fixed by an assumed volume for each oxide, which the added thickness mostly repeats.", "note": "This is one small glass. Its step scatters from glass to glass by 0.6 to 1.2 V, depending on the layer, so only the mean of many is a prediction. A state's shares are as the DFT code divides it among the atoms, and another division would give other shares.", "zero_of_the_shifts": "The blank only adds HfO₂ to HfO₂, which should shift nothing, yet its vacuum step lies 0.26 ± 0.05 V from that of the stack with no layer, for an unknown cause. So the zero of these shifts is unsure by about that much, and those from the blank were mostly more negative than the measured ones. This layer's mean shift is negative from the blank and positive from the stack with no layer, so the calculation doesn't show which way it moves a threshold.", "threshold_shift_of_all_cells_V": {"mean": -0.252, "standard_error": 0.069, "cells": 127, "mean_from_the_stack_with_no_layer": 0.016}, "r2SCAN": {"vacuum_step_hafnia_less_silica_eV": -1.851, "slab_gap_eV": 3.369, "highest_filled_state_shares": {"Si": 0.03, "O": 0.96, "Hf": 0.0, "In": 0.0, "La": 0.0}, "lowest_empty_state_shares": {"Si": 0.03, "O": 0.56, "Hf": 0.05, "In": 0.34, "La": 0.02}, "threshold_shift_V": 0.611, "largest_force_left_eV_per_angstrom": 0.079, "dopants": {"In": {"effective_coordination_number": 4.93, "oxygen_bond_angstrom": 2.14, "share_of_its_oxygens_on_Si": 0.57, "share_of_its_oxygens_on_Hf": 0.43}, "La": {"effective_coordination_number": 4.97, "oxygen_bond_angstrom": 2.429, "share_of_its_oxygens_on_Si": 0.58, "share_of_its_oxygens_on_Hf": 0.25}}, "Si_O_Si_bridges": 40, "oxygens_on_one_Si": 16, "O_O_bonds": 0}, "structure_from_the_learned_potentials": {"cell_angstrom": [10.5, 10.5, 29.0], "elements": "Si Si O O O O Si Si O Si Si Si O O Si O O O O O Si Si Si O Si Si O O Si Si O Si O O O O O Si Si O O O O O O O O O O O Si O Si O O O Si O O O Si O O O O O O O O Si Si O O O O O Hf Hf Hf O O O Hf O O O O O Hf O Hf O Hf O O O O Hf O O Hf O Hf Hf Hf O O Hf Hf O Hf O O O O O Hf O O O O O Hf Hf Hf O Hf O Hf O O O O O O Hf O O O O O Hf O Hf In O In O O O La In O O O In La In In O O O O O", "tags": "11101110100010000010101010011111000100001110011001001010010111100110010111211111121212222121212112221222111211222212111221212112221111222222112111111111111111111111", "positions_angstrom": [[1.612, 0.608, 12.187], [8.012, 1.12, 9.091], [1.914, 5.767, 9.51], [2.651, 1.291, 7.144], [2.055, 10.333, 13.551], [8.502, 9.325, 12.159], [4.467, 7.942, 12.138], [8.625, 1.405, 6.035], [7.533, 6.831, 12.625], [2.862, 2.906, 7.075], [1.826, 6.92, 8.428], [10.411, 3.842, 5.985], [3.761, 8.032, 13.561], [6.499, 3.457, 7.308], [7.624, 4.631, 7.352], [4.256, 3.054, 6.153], [7.015, 5.874, 6.528], [8.949, 10.359, 5.612], [5.887, 8.764, 12.192], [7.37, 8.236, 5.487], [8.905, 0.384, 11.873], [3.783, 0.12, 7.182], [2.259, 4.197, 9.774], [3.461, 9.398, 6.151], [7.36, 8.214, 11.773], [7.291, 8.768, 8.693], [8.755, 1.414, 7.678], [10.194, 2.441, 14.399], [1.318, 5.433, 15.17], [7.312, 3.939, 10.091], [2.1, 2.123, 12.472], [4.71, 4.836, 11.461], [2.096, 7.242, 5.282], [6.136, 8.044, 7.803], [7.091, 1.838, 5.549], [0.719, 6.937, 14.847], [9.135, 4.276, 6.898], [0.604, 6.722, 5.769], [6.324, 7.329, 6.339], [3.176, 3.6, 8.533], [2.579, 5.732, 16.184], [2.051, 0.014, 10.748], [7.169, 2.391, 9.584], [7.843, 4.937, 8.916], [9.776, 2.42, 5.403], [7.447, 8.029, 10.143], [1.655, 8.38, 9.171], [1.421, 3.504, 6.568], [3.222, 7.095, 7.604], [8.199, 3.902, 11.424], [3.409, 7.758, 6.126], [8.639, 8.682, 7.734], [7.398, 6.069, 14.1], [4.869, 7.239, 5.617], [3.656, 8.544, 10.881], [10.0, 7.893, 5.504], [8.78, 8.806, 6.085], [10.469, 0.704, 12.295], [7.026, 10.352, 8.941], [5.8, 4.442, 10.367], [9.907, 3.168, 15.842], [4.744, 6.406, 11.734], [0.913, 3.473, 10.228], [5.224, 0.85, 6.957], [3.758, 9.966, 8.643], [3.13, 9.34, 16.238], [3.259, 4.288, 11.053], [0.204, 5.249, 5.148], [0.657, 6.54, 7.386], [2.783, 9.37, 9.824], [5.748, 2.313, 6.436], [9.032, 0.711, 10.28], [1.415, 4.263, 18.338], [3.969, 9.351, 19.571], [8.057, 2.467, 23.846], [2.847, 1.913, 15.601], [9.542, 8.047, 16.065], [5.014, 4.177, 19.652], [5.181, 7.654, 19.641], [0.394, 2.294, 16.802], [3.774, 0.788, 17.909], [2.807, 5.971, 23.84], [10.487, 7.672, 19.67], [10.498, 2.47, 23.789], [1.492, 7.699, 18.183], [8.059, 5.965, 23.841], [2.8, 9.47, 23.844], [10.452, 7.722, 21.832], [9.203, 7.719, 23.419], [6.849, 7.74, 18.423], [6.616, 9.466, 22.319], [0.743, 2.429, 20.179], [9.204, 0.716, 23.421], [1.243, 6.003, 20.151], [7.73, 4.213, 22.03], [1.845, 4.555, 13.907], [8.751, 1.127, 18.818], [3.95, 0.718, 23.419], [5.202, 0.717, 21.834], [7.732, 0.714, 22.033], [0.031, 4.308, 19.775], [5.203, 7.716, 21.832], [3.95, 7.72, 23.416], [3.953, 4.219, 23.421], [10.484, 0.569, 19.712], [6.371, 9.615, 20.14], [1.246, 0.456, 18.183], [1.367, 5.972, 22.313], [7.667, 9.73, 18.479], [5.359, 2.101, 14.495], [6.617, 5.966, 22.318], [7.731, 7.718, 22.031], [5.202, 4.217, 21.836], [10.454, 0.718, 21.833], [1.198, 9.395, 20.201], [10.499, 5.971, 23.786], [2.576, 5.932, 18.398], [6.399, 2.513, 20.005], [6.441, 5.913, 20.19], [2.48, 7.722, 22.025], [2.482, 0.721, 22.028], [4.27, 7.153, 17.813], [6.616, 2.464, 22.319], [7.565, 2.605, 18.099], [1.364, 9.471, 22.314], [6.465, 4.486, 18.004], [2.546, 9.471, 18.156], [10.495, 9.471, 23.789], [1.367, 2.47, 22.316], [2.805, 2.47, 23.845], [8.365, 2.909, 16.306], [8.243, 9.428, 16.629], [9.221, 6.071, 20.143], [5.895, 6.007, 14.762], [5.241, 9.466, 23.787], [9.204, 4.215, 23.417], [5.247, 2.466, 23.793], [5.249, 5.97, 23.792], [8.052, 9.467, 23.852], [2.481, 4.22, 22.03], [0.378, 9.48, 15.537], [7.872, 5.941, 18.703], [10.453, 4.216, 21.831], [4.962, 0.821, 19.618], [2.105, 8.486, 14.616], [8.007, 4.574, 13.989], [6.888, 2.995, 13.301], [5.026, 3.995, 12.821], [3.91, 5.917, 19.949], [9.249, 9.291, 19.612], [10.408, 3.517, 12.241], [3.424, 3.017, 13.825], [9.443, 7.093, 17.845], [3.822, 2.531, 19.764], [8.879, 4.008, 18.736], [4.861, 5.646, 16.419], [4.829, 0.396, 15.816], [0.966, 0.919, 15.222], [2.407, 2.48, 17.772], [8.298, 6.974, 15.088], [10.476, 4.709, 15.813], [7.962, 1.368, 12.691], [6.319, 0.818, 17.925], [3.95, 4.299, 17.811]]}, "structure_after_r2SCAN": {"cell_angstrom": [10.5, 10.5, 29.0], "elements": "Si Si O O O O Si Si O Si Si Si O O Si O O O O O Si Si Si O Si Si O O Si Si O Si O O O O O Si Si O O O O O O O O O O O Si O Si O O O Si O O O Si O O O O O O O O Si Si O O O O O Hf Hf Hf O O O Hf O O O O O Hf O Hf O Hf O O O O Hf O O Hf O Hf Hf Hf O O Hf Hf O Hf O O O O O Hf O O O O O Hf Hf Hf O Hf O Hf O O O O O O Hf O O O O O Hf O Hf In O In O O O La In O O O In La In In O O O O O", "tags": "11101110100010000010101010011111000100001110011001001010010111100110010111211111121212222121212112221222111211222212111221212112221111222222112111111111111111111111", "positions_angstrom": [[1.866, 0.586, 12.183], [8.09, 1.057, 9.097], [1.906, 5.753, 9.492], [2.651, 1.291, 7.144], [2.4, 10.314, 13.516], [8.592, 9.42, 12.179], [4.672, 7.809, 11.994], [8.625, 1.405, 6.035], [7.917, 6.884, 12.564], [2.862, 2.906, 7.075], [1.826, 6.92, 8.428], [10.411, 3.842, 5.985], [3.923, 7.609, 13.38], [6.499, 3.457, 7.308], [7.624, 4.631, 7.352], [4.256, 3.054, 6.153], [7.015, 5.874, 6.528], [8.949, 10.359, 5.612], [6.043, 8.692, 12.209], [7.37, 8.236, 5.487], [9.16, 0.403, 11.831], [3.783, 0.12, 7.182], [2.292, 4.205, 9.788], [3.461, 9.398, 6.151], [7.541, 8.241, 11.752], [7.291, 8.768, 8.693], [8.755, 1.414, 7.678], [10.765, 2.412, 14.44], [1.812, 5.458, 15.151], [7.306, 3.896, 10.033], [2.338, 2.106, 12.422], [4.815, 4.81, 11.332], [2.096, 7.242, 5.282], [6.136, 8.044, 7.803], [7.091, 1.838, 5.549], [1.204, 6.954, 14.838], [9.135, 4.276, 6.898], [0.604, 6.722, 5.769], [6.324, 7.329, 6.339], [3.176, 3.6, 8.533], [3.119, 5.769, 16.124], [2.231, -0.014, 10.74], [7.299, 2.333, 9.616], [7.843, 4.937, 8.916], [9.776, 2.42, 5.403], [7.557, 8.054, 10.13], [1.686, 8.354, 9.22], [1.421, 3.504, 6.568], [3.222, 7.095, 7.604], [8.141, 4.006, 11.394], [3.409, 7.758, 6.126], [8.639, 8.682, 7.734], [7.904, 6.089, 14.008], [4.869, 7.239, 5.617], [3.816, 8.492, 10.816], [10.0, 7.893, 5.504], [8.78, 8.806, 6.085], [10.728, 0.598, 12.258], [7.026, 10.352, 8.941], [5.733, 4.197, 10.186], [10.474, 3.177, 15.855], [5.112, 6.378, 11.396], [0.972, 3.45, 10.267], [5.224, 0.85, 6.957], [3.758, 9.966, 8.643], [3.852, 9.367, 16.092], [3.3, 4.373, 11.056], [0.204, 5.249, 5.148], [0.657, 6.54, 7.386], [2.866, 9.314, 9.823], [5.748, 2.313, 6.436], [9.179, 0.627, 10.218], [2.12, 4.285, 18.252], [4.711, 9.364, 19.446], [8.82, 2.468, 23.75], [3.369, 1.923, 15.563], [10.102, 8.01, 15.985], [5.734, 4.192, 19.566], [5.912, 7.662, 19.539], [0.942, 2.327, 16.854], [4.46, 0.82, 17.843], [3.57, 5.972, 23.744], [11.205, 7.683, 19.575], [11.262, 2.471, 23.693], [2.205, 7.716, 18.116], [8.822, 5.966, 23.745], [3.564, 9.472, 23.747], [11.216, 7.723, 21.736], [9.967, 7.72, 23.322], [7.562, 7.735, 18.341], [7.38, 9.468, 22.222], [1.502, 2.426, 20.071], [9.968, 0.717, 23.325], [1.976, 6.01, 20.066], [8.493, 4.214, 21.933], [2.255, 4.559, 13.897], [9.463, 1.111, 18.777], [4.714, 0.719, 23.323], [5.966, 0.718, 21.738], [8.495, 0.715, 21.937], [0.755, 4.306, 19.69], [5.966, 7.717, 21.736], [4.714, 7.721, 23.32], [4.716, 4.22, 23.324], [11.227, 0.57, 19.604], [7.107, 9.607, 20.059], [1.954, 0.438, 18.041], [2.13, 5.973, 22.217], [8.385, 9.749, 18.403], [5.748, 2.116, 14.286], [7.38, 5.967, 22.222], [8.494, 7.719, 21.935], [5.966, 4.218, 21.74], [11.217, 0.719, 21.737], [1.944, 9.412, 20.104], [11.263, 5.972, 23.69], [3.266, 5.954, 18.342], [7.125, 2.503, 19.968], [7.178, 5.927, 20.114], [3.244, 7.723, 21.928], [3.245, 0.722, 21.931], [4.937, 7.193, 17.716], [7.379, 2.465, 22.223], [8.263, 2.596, 18.095], [2.128, 9.472, 22.217], [7.172, 4.443, 18.004], [3.281, 9.468, 18.024], [11.258, 9.472, 23.692], [2.131, 2.471, 22.219], [3.569, 2.472, 23.748], [8.92, 2.93, 16.266], [8.854, 9.453, 16.531], [9.955, 6.074, 20.049], [6.39, 5.985, 14.614], [6.005, 9.468, 23.69], [9.967, 4.216, 23.32], [6.011, 2.468, 23.696], [6.013, 5.972, 23.696], [8.815, 9.468, 23.755], [3.245, 4.221, 21.933], [1.01, 9.441, 15.672], [8.581, 5.916, 18.63], [11.217, 4.217, 21.734], [5.675, 0.828, 19.549], [2.631, 8.504, 14.596], [8.515, 4.589, 13.875], [7.139, 3.168, 13.136], [5.204, 4.09, 12.74], [4.644, 5.928, 19.862], [9.992, 9.293, 19.501], [10.471, 3.399, 12.268], [3.696, 3.008, 13.724], [10.128, 7.093, 17.755], [4.56, 2.547, 19.688], [9.593, 3.989, 18.697], [5.344, 5.701, 16.248], [5.515, 0.502, 15.743], [1.503, 0.894, 15.317], [3.066, 2.496, 17.684], [8.793, 6.97, 15.022], [10.997, 4.73, 15.852], [8.451, 1.594, 12.636], [7.013, 0.825, 17.872], [4.637, 4.324, 17.701]]}, "run_times": ["melt and quench of 2 cells with the learned potential PET-MAD, 64 runs (164 atoms): 2,007 to 5,425 s each on 4 vCPUs (AMD EPYC, Intel Xeon).", "r²SCAN relaxation, 127 runs (164 atoms): 134 to 1,088 s each on 16 vCPUs (AMD EPYC, Intel Xeon).", "HSE06 single point, 4 runs (164 atoms): 428 to 749 s each on 16 vCPUs (AMD EPYC)."]}